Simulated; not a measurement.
{"formula": "LiCa2IO6", "space_group": "R-3", "property": "relaxed structure and formation energy", "method": {"name": "r²SCAN", "program": "dft", "known_error": "On oxides and halides in our tests, it missed measured formation enthalpies by 0.07 eV per atom and volumes by 1% on average. Its competing phases and elements may have used any of our builds. Put on one zero, their energies agreed within 0.13 meV per atom in nine of ten, but about one magnetic run in fifty ended in another state."}, "notes": ["A learned potential took the relaxation's first steps, and DFT finished it. No distortion of lower symmetry was looked for, except any that an order of spins or orbitals brings, so the crystal may be unstable against one.", "The values with spin–orbit coupling rest on a further run, with no atom moved. All the others leave it out.", "The hull is built from a list of measured and predicted phases of these elements, in the same method. Most of those were relaxed by a learned potential and then loosely by DFT, which in a few left the potential's cell as it was.", "Through its 6 O, Li shares faces with 2 Ca, edges with 6 Ca, and corners with 6 I. Through its 9 O, Ca shares faces with 1 Li and 1 I, edges with 3 Li, 6 Ca and 3 I, and corners with 6 Ca. Through its 6 O, I shares faces with 2 Ca, edges with 6 Ca, and corners with 6 Li.", "The formation energy is relative to bcc Li, fcc Ca, solid I₂ and O₂ molecules.", "The gap in r²SCAN is typically 20 to 30% too narrow, by our tests."], "caution": "Some of these results are doubtful; see the notes after them.", "structure": {"cell": {"a": 5.529, "c": 13.173}, "sites": [["Li", "3a", 0, 0, 0], ["Ca", "6c", 0, 0, 0.2528], ["I", "3b", 0, 0, 0.5], ["O", "18f", 0.0259, 0.4353, 0.2483]], "relaxed_in": "r²SCAN", "before_relaxation": {"source": "a calculated one from the Alexandria database", "space_group": "R-3", "cell": {"a": 5.605, "c": 13.373}, "sites": [["Li", "3a", 0, 0, 0], ["Ca", "6c", 0, 0, 0.2546], ["I", "3b", 0, 0, 0.5], ["O", "18f", 0.0277, 0.4325, 0.2484]]}}, "values": {"formation_energy_eV_per_atom": -1.996, "energy_above_hull_meV_per_atom": 22, "cohesive_energy_eV_per_atom": 4.4, "band_gap_eV": 3.86, "gap_is_direct": false, "least_direct_gap_eV": 4.05, "density_g_per_cm3": 4.43, "volume_Å3_per_atom": 11.63, "magnetic_order": "none", "formation_energy_with_spin_orbit_eV_per_atom": -1.986, "band_gap_with_spin_orbit_eV": 3.87, "least_direct_gap_with_spin_orbit_eV": 4.05, "dimensions_of_bonding": 3, "is_polar": false, "nearest_neighbours_Å": {"I–O": 1.87, "Li–O": 2.1, "Ca–O": 2.34}, "neighbours": {"Li": "6 O at 2.10 Å [LiO₆ octahedron, angles 86 to 94°]", "Ca": "9 O (3 at 2.34, 3 at 2.67 and 3 at 2.83 Å) [3 more O at 3.20 Å]", "I": "6 O at 1.87 Å [IO₆ octahedron]", "O": "1 I at 1.87 Å, 1 Li at 2.10 Å and 3 Ca (1 at 2.34, 1 at 2.67 and 1 at 2.83 Å)"}, "shortest_distances_of_other_pairs_Å": {"Li–Ca": 3.33, "Ca–Ca": 3.83}, "lowest_mixture_of_other_formulas": [{"formula": "Ca5I2O12", "space_group": "P2_1/c", "share_of_atoms": 0.76, "formation_energy_eV_per_atom": -2.1, "structure_is_by_analogy": true}, {"formula": "Li5IO6", "space_group": "P3_112", "share_of_atoms": 0.24, "formation_energy_eV_per_atom": -1.684, "structure_is_from": "the Materials Project"}], "energy_above_that_mixture_meV_per_atom": 5}, "notes_on_the_results": {"notes": ["The crystal lies 22 meV per atom above another structure of this formula, one built by analogy with a form of NaCa₂IO₆, in space group P2_1/c. That structure has a formation energy of −2.017 eV per atom and 11.7 Å³ per atom, and is listed with 20 atoms in its primitive cell. On its own mesh of k-points, that structure's gap is 3.9 eV in r²SCAN.", "The relaxed crystal is itself among the listed phases, one from Alexandria.", "No moments survive from a start with parallel spins.", "The band gap is indirect, from the zone-boundary point k = (0, 0.5, 1) to Γ. The least direct gap lies at Γ. Here k is in the reciprocal axes of the conventional cell."]}, "run_times": {"relaxation_and_ground_state": ["The learned potential PET-MAD, first guess at the structure, which DFT may not use (10 atoms): 19 s on 4 vCPUs (Intel Xeon).", "r²SCAN single point, 3 runs (10 atoms): from 6 s (4×4×4 k-mesh) to 10 s (7×7×7 k-mesh) on 4 vCPUs (Intel Xeon), summing to 24 s.", "r²SCAN relaxation (10 atoms, 80 k-points, 6 steps): 8 s on 4 vCPUs (Intel Xeon).", "r²SCAN single point with band energies, 2 runs (10 atoms, 80 k-points): 7 s (bands at 10 k-points) and 10 s (bands at 91 k-points) on 4 vCPUs (Intel Xeon).", "r²SCAN+SOC single point with band energies (10 atoms, 4×4×4 k-mesh, bands at 9 k-points): 14 s on 4 vCPUs (Intel Xeon).", "Together these used 5.5 vCPU-minutes."]}}